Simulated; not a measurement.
{"formula": "BaCaBe2(BO3)2F2", "space_group": "P-3c1", "property": "orbital make-up of the electronic states", "method": {"name": "r²SCAN, with Löwdin's projections of the states", "program": "our DFT code", "known_error": "In our tests on 61 crystals, our DFT code and VASP agreed within 0.05 eV on a centre and 1 point on a share nine times in ten, but another choice of orbitals often changes a share by 10 to 60% of itself, and typically moves a centre by 0.1 eV, or by 0.3 for an early metal's d and 0.7 for a metal's p."}, "notes": ["Our DFT code projects the states on free atoms' orbitals, made orthogonal by Löwdin's method, and our own script averages over energy, so counts and shares are approximate.", "A shell's centre is the mean energy of the middle 80% of its filled states, over all its element's atoms, and its marks are the means around their 10% and 90% points. Its count includes its share of the bonds, so a formally empty shell has one too.", "What a shell has below the lowest energy that is counted, as in the 2s bands of N, O and F, is left out, so its count can be short.", "Energies are from the valence-band top, and states are counted down to −12 eV, or −17 for Ba 5p. A shell may have gaps between its marks, so its centre is a mean and needn't be a level. Weight in a distant band can pull a mark far out, and the centre too.", "The shares of the highest filled and the lowest empty state are means over any states that are degenerate with them. Those within 0.3 eV can differ, since a flatter band nearby can outweigh that state.", "The empty d shells of Ba and Ca are projected on for the shares, and not for the counts.", "The d shells of Ba and Ca are wide enough to take in part of the neighbours' states, so their weight in the filled states can be too high.", "These states are calculated without spin–orbit coupling, which would split Ba 5p.", "The remaining notes are on the crystal's structure and ground state.", "The gap in r²SCAN is typically 20 to 30% too narrow, by our tests."], "caution": "Some of these results are doubtful; see the notes after them.", "values": {"filled_shells": {"Ba 5p": {"electrons_per_atom": 5.9, "centre_eV": -10.0, "lower_mark_eV": -10.1, "upper_mark_eV": -8.7}, "B 2p": {"electrons_per_atom": 1.1, "centre_eV": -3.96, "lower_mark_eV": -5.2, "upper_mark_eV": -2.3}, "O 2p": {"electrons_per_atom": 5.0, "centre_eV": -2.27, "lower_mark_eV": -5.5, "upper_mark_eV": -0.3}, "F 2p": {"electrons_per_atom": 5.7, "centre_eV": -3.15, "lower_mark_eV": -4.6, "upper_mark_eV": -1.8}}, "shares_within_0.3_eV_of_the_valence_band_top_percent": {"O 2p": 93, "F 2p": 1, "Ca 3d": 1, "Ba 5d": 1, "the rest": 3}, "shares_within_0.3_eV_of_the_conduction_band_bottom_percent": {"Ca 3d": 14, "O 2p": 2, "B 2p": 1, "Ba 5d": 1, "the rest": 82}, "shares_of_the_highest_filled_state_percent": {"O 2p": 95, "F 2p": 1, "the rest": 3}, "shares_of_the_lowest_empty_state_percent": {"Ca 3d": 12, "O 2p": 1, "the rest": 86}}, "structure": {"cell": {"a": 4.69, "c": 16.041}, "sites": [["Ba", "2a", 0, 0, 0.25], ["Ca", "2b", 0, 0, 0], ["Be", "4d", "1/3", "2/3", 0.1226], ["B", "4d", "1/3", "2/3", 0.4024], ["O", "12g", 0.024, 0.3922, 0.4038], ["F", "4d", "1/3", "2/3", 0.2231]], "relaxed_in": "r²SCAN", "starting_structure": "a calculated one from the Open Quantum Materials Database"}, "ground_state": {"method": "r²SCAN", "program": "our DFT code", "energy_above_hull_meV_per_atom": 0, "magnetic_order": "none"}, "notes_on_the_results": {"notes": ["The highest energy at which Ba 5p holds most of the states is −9.77 eV, and the next band begins 3.30 eV above that.", "The rest of the states lies in shells that aren't named, such as most elements' outer s, or in no orbital, as between the atoms. At the conduction-band bottom it is so large that the named shells are a poor description. Most metals' empty p shells aren't projected on, so their neighbours' counts and shares take in part of that weight."]}, "run_times": {"this_property": ["Our DFT code, r²SCAN single point with density of states, 2 runs (28 atoms, 108 k-points, 784-point k-mesh for the density of states): 26 s each on 16 vCPUs (Intel Xeon).", "Of these, the runs added for the analysis of the shells (methods run: r²SCAN) used 6.9 vCPU-minutes.", "Of these, the runs added for the analysis of the band edges (methods run: r²SCAN) used 6.9 vCPU-minutes.", "A calculation may also rest on runs that weren't added for it."]}}